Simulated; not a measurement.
{"series": "Responses to fields and strains: Fluorite oxides, in a cell of 32 formula units, as a (101) film at +1% strain", "what_changes": "the host", "about": "These values are gathered from the members' own records, and the series may have further members that aren't given here. A pair of members is compared in the methods that have both. The methods disagree on it if two put it in opposite orders, each by more than any stated margin, and it's otherwise too close to tell if one is within that margin. Signs are counted likewise. A percentage is null where the mean size is within the margin. Agreement between methods doesn't show that they're right.", "quantities": [{"quantity": "the polar phase's static permittivity normal to the film", "methods_and_checks": ["DFT, for one domain at 0 K, from structures that the learned potential PET-MAD proposed. Each functional has its own relaxations. Against measurements, the static permittivity of stress-free cells in r²SCAN+rVV10 had errors of −31 to +145% (8 values) in HfO2 and its alloys and −11 to +27% (6 values) in ZrO2 and its alloys."], "members": [{"member": "Hf0.5Zr0.5O2", "r²SCAN+rVV10": 22.2, "r²SCAN": 22.8, "PBEsol": 23.2, "LDA": 21.9}, {"member": "HfO2", "r²SCAN+rVV10": 20.1, "r²SCAN": 20.7, "PBEsol": 21.1, "LDA": 20.0}, {"member": "ZrO2", "r²SCAN+rVV10": 24.4, "r²SCAN": 25.2, "PBEsol": 25.4, "LDA": 23.8}], "agreement": {"margin": 0.2, "all methods": {"on_each_member's_sign": {"agree": 3, "disagree": 0}, "on_each_pair's_order": {"agree": 3, "disagree": 0}}, "r²SCAN against r²SCAN+rVV10": {"on_each_member's_sign": {"agree": 3, "disagree": 0}, "on_each_pair's_order": {"agree": 3, "disagree": 0}, "mean_difference": 0.667, "mean_absolute_difference_as_percent_of_the_mean_size": 3.0, "mean_absolute_difference_in_changes_between_members_as_percent_of_their_mean_size": 4.7}, "PBEsol against r²SCAN+rVV10": {"on_each_member's_sign": {"agree": 3, "disagree": 0}, "on_each_pair's_order": {"agree": 3, "disagree": 0}, "mean_difference": 1.0, "mean_absolute_difference_as_percent_of_the_mean_size": 4.5, "mean_absolute_difference_in_changes_between_members_as_percent_of_their_mean_size": 0.0}, "LDA against r²SCAN+rVV10": {"on_each_member's_sign": {"agree": 3, "disagree": 0}, "on_each_pair's_order": {"agree": 3, "disagree": 0}, "mean_difference": -0.333, "mean_absolute_difference_as_percent_of_the_mean_size": 1.5, "mean_absolute_difference_in_changes_between_members_as_percent_of_their_mean_size": 11.6}}}, {"quantity": "the polar phase's e33, in C/m²", "methods_and_checks": ["DFT, for one domain at 0 K, from structures that the learned potential PET-MAD proposed. Each functional has its own relaxations. Signs are for an axis along the polarisation, as counted from the fluorite structure. This quantity wasn't checked against measurements in HfO2 or ZrO2."], "members": [{"member": "Hf0.5Zr0.5O2", "r²SCAN+rVV10": -1.47, "r²SCAN": -1.37, "PBEsol": -1.4, "LDA": -1.53}, {"member": "HfO2", "r²SCAN+rVV10": -1.36, "r²SCAN": -1.28, "PBEsol": -1.3, "LDA": -1.39}, {"member": "ZrO2", "r²SCAN+rVV10": -1.6, "r²SCAN": -1.46, "PBEsol": -1.5, "LDA": -1.67}], "agreement": {"margin": 0.015, "all methods": {"on_each_member's_sign": {"agree": 3, "disagree": 0}, "on_each_pair's_order": {"agree": 3, "disagree": 0}}, "r²SCAN against r²SCAN+rVV10": {"on_each_member's_sign": {"agree": 3, "disagree": 0}, "on_each_pair's_order": {"agree": 3, "disagree": 0}, "mean_difference": 0.107, "mean_absolute_difference_as_percent_of_the_mean_size": 7.2, "mean_absolute_difference_in_changes_between_members_as_percent_of_their_mean_size": 25.0}, "PBEsol against r²SCAN+rVV10": {"on_each_member's_sign": {"agree": 3, "disagree": 0}, "on_each_pair's_order": {"agree": 3, "disagree": 0}, "mean_difference": 0.0767, "mean_absolute_difference_as_percent_of_the_mean_size": 5.2, "mean_absolute_difference_in_changes_between_members_as_percent_of_their_mean_size": 16.7}, "LDA against r²SCAN+rVV10": {"on_each_member's_sign": {"agree": 3, "disagree": 0}, "on_each_pair's_order": {"agree": 3, "disagree": 0}, "mean_difference": -0.0533, "mean_absolute_difference_as_percent_of_the_mean_size": 3.6, "mean_absolute_difference_in_changes_between_members_as_percent_of_their_mean_size": 16.7}}}, {"quantity": "the polar phase's d33 with its plane clamped, in pm/V", "methods_and_checks": ["DFT, for one domain at 0 K, from structures that the learned potential PET-MAD proposed. Each functional has its own relaxations. Signs are for an axis along the polarisation, as counted from the fluorite structure. This quantity wasn't checked against measurements in HfO2 or ZrO2."], "members": [{"member": "Hf0.5Zr0.5O2", "r²SCAN+rVV10": -3.11, "r²SCAN": -3.46, "PBEsol": -3.1, "LDA": -2.61}, {"member": "HfO2", "r²SCAN+rVV10": -2.85, "r²SCAN": -3.19, "PBEsol": -2.88, "LDA": -2.45}, {"member": "ZrO2", "r²SCAN+rVV10": -3.46, "r²SCAN": -3.8, "PBEsol": -3.34, "LDA": -2.81}], "agreement": {"margin": 0.05, "all methods": {"on_each_member's_sign": {"agree": 3, "disagree": 0}, "on_each_pair's_order": {"agree": 3, "disagree": 0}}, "r²SCAN against r²SCAN+rVV10": {"on_each_member's_sign": {"agree": 3, "disagree": 0}, "on_each_pair's_order": {"agree": 3, "disagree": 0}, "mean_difference": -0.343, "mean_absolute_difference_as_percent_of_the_mean_size": 10.9, "mean_absolute_difference_in_changes_between_members_as_percent_of_their_mean_size": 1.6}, "PBEsol against r²SCAN+rVV10": {"on_each_member's_sign": {"agree": 3, "disagree": 0}, "on_each_pair's_order": {"agree": 3, "disagree": 0}, "mean_difference": 0.0333, "mean_absolute_difference_as_percent_of_the_mean_size": 1.7, "mean_absolute_difference_in_changes_between_members_as_percent_of_their_mean_size": 24.6}, "LDA against r²SCAN+rVV10": {"on_each_member's_sign": {"agree": 3, "disagree": 0}, "on_each_pair's_order": {"agree": 3, "disagree": 0}, "mean_difference": 0.517, "mean_absolute_difference_as_percent_of_the_mean_size": 16.5, "mean_absolute_difference_in_changes_between_members_as_percent_of_their_mean_size": 41.0}}}, {"quantity": "the tetragonal phase's static permittivity normal to the film, with its fourfold axis at about 45° to the film's normal", "methods_and_checks": ["DFT, for one domain at 0 K, from structures that the learned potential PET-MAD proposed. Each functional has its own relaxations. Against measurements, the static permittivity of stress-free cells in r²SCAN+rVV10 had errors of −31 to +145% (8 values) in HfO2 and its alloys and −11 to +27% (6 values) in ZrO2 and its alloys."], "members": [{"member": "Hf0.5Zr0.5O2", "r²SCAN+rVV10": 49.5, "r²SCAN": 62.1, "PBEsol": 51.6, "LDA": 39.3}, {"member": "HfO2", "r²SCAN+rVV10": 62.7, "r²SCAN": 88.0, "PBEsol": 66.4, "LDA": 46.4}, {"member": "ZrO2", "r²SCAN+rVV10": 40.9, "r²SCAN": 45.8, "PBEsol": 43.0, "LDA": 34.9}], "agreement": {"margin": 0.5, "all methods": {"on_each_member's_sign": {"agree": 3, "disagree": 0}, "on_each_pair's_order": {"agree": 3, "disagree": 0}}, "r²SCAN against r²SCAN+rVV10": {"on_each_member's_sign": {"agree": 3, "disagree": 0}, "on_each_pair's_order": {"agree": 3, "disagree": 0}, "mean_difference": 14.3, "mean_absolute_difference_as_percent_of_the_mean_size": 28.0, "mean_absolute_difference_in_changes_between_members_as_percent_of_their_mean_size": 93.6}, "PBEsol against r²SCAN+rVV10": {"on_each_member's_sign": {"agree": 3, "disagree": 0}, "on_each_pair's_order": {"agree": 3, "disagree": 0}, "mean_difference": 2.63, "mean_absolute_difference_as_percent_of_the_mean_size": 5.2, "mean_absolute_difference_in_changes_between_members_as_percent_of_their_mean_size": 7.3}, "LDA against r²SCAN+rVV10": {"on_each_member's_sign": {"agree": 3, "disagree": 0}, "on_each_pair's_order": {"agree": 3, "disagree": 0}, "mean_difference": -10.8, "mean_absolute_difference_as_percent_of_the_mean_size": 21.2, "mean_absolute_difference_in_changes_between_members_as_percent_of_their_mean_size": 47.2}}}]}